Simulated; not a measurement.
{"fragment": "Al", "formula": "Al", "face": "Pt(111)", "about": "Part of a network of reactions for the thermal atomic layer deposition of Pt on itself. The slab was cut from the crystal at rev-vdW-DF2's lattice (a = 3.954 Å), and is 6.8 Å thick, with its lowest 50% of atoms held. In rev-vdW-DF2's tests of this slab with Cl, CO and an adatom, a finer k-mesh than the energies' moved an energy of adsorption by up to 0.02 eV (1.5%), a wider cell (where the site was the same) by 0.03 eV (1.7%), and more held layers by 0.04 eV (2.7%), where the percentages are of those energies' mean size.", "method": "Plane-wave PAW DFT. rev-vdW-DF2 made the structures and vibrations, from starts that learned potentials proposed, and r²SCAN+rVV10, optB88-vdW and RPBE are single points on those structures. optB88-vdW is close kin to rev-vdW-DF2, so their agreement shows little, and RPBE has no dispersion, so it binds large fragments too weakly. A star marks what is adsorbed. Each fragment is alone in its cell on a clean face, where a film that grows is crowded and rough. Energies are electronic, with no zero-point energy unless they say so. The slab is Pt76, with its lowest 38 atoms held, in a cell of 1.29 nm² by 22.5 Å, with a dipole correction. Its k-mesh is 2×2 shifted for structures and 3×3 shifted for energies, which are extrapolated from a Gaussian smearing of 0.2 eV. Each energy had a search for lower electronic states. rev-vdW-DF2's also tested for a magnet, and the other methods have spin only where it found one. Free molecules and solids were relaxed in rev-vdW-DF2 too, in cells and meshes of their own, and each method has one cutoff for them and the slab. Atoms count as bonded within 1.22 times the sum of their covalent radii plus 0.1 Å, and hollows of different stacking aren't told apart. Wavenumbers are with the slab held still, so by the reduced mass the stretch of a bond to one of its atoms is too low, by up to about half where that atom is much the lighter.", "search": "The learned potential PET-MAD relaxed 32 starts, which were made by docking it at random sites. Another learned potential relaxed 48 more starts. DFT relaxed 3 of the proposed structures.", "known_errors": ["Against 9 binding energies of H, O and small molecules on Ru, Rh and Ir, derived from measurements, the mean absolute error was 0.33 eV (29% of the mean size) in rev-vdW-DF2, 0.49 (43%) in r²SCAN+rVV10, 0.33 (29%) in optB88-vdW and 0.29 (25%) in RPBE. In rev-vdW-DF2, all of them were too strong. RPBE's error is mostly that of NH₃ and two alkanes, which it binds too weakly or not at all. In rev-vdW-DF2, 7 differences between them of over 0.2 eV (0.61 on average) were 25% off, and 100% had the right sign. So rev-vdW-DF2 missed our pass mark (0.2 eV and 25%, with differences under 50% off and 85% right in sign). Trends between faces are barely tested. No measured case had a halogen, a precursor or a large ligand, or was on Mo or a compound.", "A random 75 early fragments were searched again, about three times as hard and from another seed. In rev-vdW-DF2 that found a state over 0.1 eV lower (3% of a mean formation energy) in 6 of them, by at most 0.8 eV. The larger ones among them had had about 50 to 65 starts on PET-MAD, where later ones have 112."], "formation_energy_eV": {"reaction": "Al(solid) → Al*", "rev-vdW-DF2": -1.63, "r²SCAN+rVV10": -1.67, "optB88-vdW": -1.7, "RPBE": -1.25, "range": "0.45 eV, 29% of their mean size (0.07 eV without RPBE)", "signs": "agree"}, "in_rev-vdW-DF2": {"bonded": "Al to 3 Pt", "bonds_to_the_slab_Å": {"Al1–Pt(s)": [2.42, 2.42, 2.42]}, "bader_charge_e": 1.44, "work_function_eV": {"clean": 5.95, "with_it": 5.46}, "d_band_centre_of_the_bonded_atoms_when_clean_eV": -2.18, "largest_move_of_a_slab_atom_Å": 0.11, "wavenumbers_cm-1": "197 198 305", "poses_and_their_eV_above_it_on_the_structures_mesh": [["Al to 3 Pt", 0.0], ["Al to 3 Pt", 0.05]], "structure_Å": "Al1 0.00 0.00 1.77; Pt(s) 0.67 1.57 0.05; Pt(s) -1.70 -0.20 0.05; Pt(s) 1.01 -1.37 0.05"}, "run_times": ["a search for a fragment's poses with the learned potential PET-MAD (77 atoms): 59 s on 16 vCPUs (AMD EPYC).", "relaxations with a learned potential, and not DFT (77 atoms): 4 s on one shared H100.", "rev-vdW-DF2 relaxation of a slab, 4 runs (76 to 77 atoms): 78 to 92 s each on 16 vCPUs (AMD EPYC, Intel Xeon).", "rev-vdW-DF2 single point on a slab, with a search for lower electronic states, 3 runs (76 to 77 atoms): 46 to 482 s each on 16 vCPUs (AMD EPYC, Intel Xeon).", "r²SCAN+rVV10 single point on a slab, with a search for lower electronic states, 2 runs (76 to 77 atoms): 208 to 224 s each on 16 vCPUs (AMD EPYC).", "optB88-vdW single point on a slab, with a search for lower electronic states, 2 runs (76 to 77 atoms): 71 to 136 s each on 16 vCPUs (AMD EPYC, Intel Xeon).", "RPBE single point on a slab, with a search for lower electronic states, 2 runs (76 to 77 atoms): 51 to 78 s each on 16 vCPUs (AMD EPYC, Intel Xeon).", "rev-vdW-DF2 force constants of an adsorbate by finite differences in the DFT code (77 atoms): 194 s on 16 vCPUs (Intel Xeon)."]}